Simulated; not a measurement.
{"formula": "Cs3Rb2OsO6", "space_group": "C2/m", "property": "electric field gradients and quadrupole couplings", "method": {"name": "r²SCAN", "program": "dft", "known_error": "These runs use the DFT code's usual PAW data, as the ground state did."}, "notes": ["The gradients are for atoms at rest. Vzz is the tensor's principal value of largest size. A coupling is the size of eQVzz/h, for the isotope's tabulated quadrupole moment Q (Stone, IAEA, INDC(NDS)-0833, 2021). A site's number counts its element's sites in the structure's order.", "Spin–orbit coupling is left out, which can move the gradients at and beside Os. In our tests it moved some heavy elements' by next to nothing, and Bi's in Bi₂Se₃ by over half.", "We haven't compared a gradient at Os with measurement, so the known error doesn't cover it.", "The gradient at Os depends on how its open d shell is filled, which spin–orbit coupling, left out here, can change. In our tests on four salts of Fe with nearly degenerate d orbitals, the splittings were mostly 1.6 to 3 times too large.", "The remaining notes are on the crystal's structure and ground state.", "The magnetic orders were compared without spin–orbit coupling, which is strong on Os, and can change which is lowest.", "r²SCAN can choose the wrong magnetic order, or give one to a crystal that really has none."], "caution": "Some of these results are doubtful; see the notes after them.", "values": {"sites": {"Cs1": {"Vzz_1e21_V_per_m2": -27.7, "asymmetry": 0.2, "isotope": "133Cs", "quadrupole_coupling_size_MHz": 2.3, "highest_NQR_line_MHz": 0.49}, "Cs2": {"Vzz_1e21_V_per_m2": -16.9, "asymmetry": 0.45, "isotope": "133Cs", "quadrupole_coupling_size_MHz": 1.41, "highest_NQR_line_MHz": 0.295}, "Rb": {"Vzz_1e21_V_per_m2": 10.3, "asymmetry": 0.1, "isotope": "87Rb", "quadrupole_coupling_size_MHz": 33.3, "highest_NQR_line_MHz": 16.7}, "Os": {"Vzz_1e21_V_per_m2": 17.2, "asymmetry": 0.27, "Vzz_axis": "towards a neighbouring O", "isotope": "189Os", "quadrupole_coupling_size_MHz": 358, "highest_NQR_line_MHz": 181}, "O1": {"Vzz_1e21_V_per_m2": 5.71, "asymmetry": 0.92, "isotope": "17O", "quadrupole_coupling_size_MHz": 3.54, "highest_NQR_line_MHz": 0.948}, "O2": {"Vzz_1e21_V_per_m2": 5.25, "asymmetry": 0.99, "isotope": "17O", "quadrupole_coupling_size_MHz": 3.25, "highest_NQR_line_MHz": 0.861}}}, "structure": {"cell": {"a": 6.722, "b": 11.611, "c": 6.688, "beta": 109.36}, "sites": [["Cs", "2a", 0, 0, 0], ["Cs", "4g", 0, 0.3322, 0], ["Rb", "4h", 0, 0.1666, 0.5], ["Os", "2d", 0, 0.5, 0.5], ["O", "4i", 0.3273, 0, 0.6816], ["O", "8j", 0.1744, 0.3845, 0.6713]], "relaxed_in": "r²SCAN", "starting_structure": "a calculated one from the Alexandria database"}, "ground_state": {"method": "r²SCAN", "program": "dft", "energy_above_hull_meV_per_atom": 6, "magnetic_order": "ferromagnetic", "kind_of_order_is_decided_in_this_method": false}, "notes_on_the_results": {"notes": ["By Löwdin's projections in the DFT code, Os's d orbitals hold 5.49 electrons, and dxy + dx²−y² − (dxz + dyz)/2 − dz² is +0.38, with z along the axis of Vzz. These counts move charge from anions to cations, so they compare only between sites with like neighbours, and to about 0.03 electron. A positive imbalance makes Vzz more positive, but uneven p orbitals, which aren't counted, often outweigh it.", "The gradients are those of the magnetic state, whose order, uneven filling of the orbitals or slight distortion can give a site a gradient or an asymmetry that the structure's symmetry forbids. Where it makes a site's atoms differ, the largest is given. Vzz runs from +2.40 to +5.25 at O2. An NQR line leaves out the hyperfine field of that order, which would split it.", "Where the asymmetry is near 1, Vzz's sign and axis say little.", "The remaining notes are on the crystal's structure and ground state.", "The magnetic order is undecided, since an order that lay near or below parallel spins in rougher runs has no final run on this structure.", "A distortion to a lower symmetry strains the crystal by up to 0.4% and shifts atoms by up to 0.02 Å, which is averaged out in the structure that is given.", "Without a U, the gap in r²SCAN of a compound with moments on an open d shell can be several times too narrow."]}, "run_times": {"this_property": ["r²SCAN single point with electric field gradients (24 atoms, 224 k-points, spin-polarised): 3.2 min on 16 vCPUs (Intel Xeon).", "r²SCAN single point (24 atoms, 224 k-points, spin-polarised): 3.8 min on 16 vCPUs (Intel Xeon).", "Together these used 1.9 vCPU-hours."]}}